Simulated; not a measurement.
{"property": "adsorption energy", "adsorbate": "CH4", "adsorbate_name": "methane", "adsorbate_formula": "CH4", "surface": "bare tetragonal SrTiO₃(001), SrO-ended", "series": ["Adsorption of the hydrides of C, N, O and F on bare tetragonal SrTiO₃(001), SrO-ended, changing the element", "Adsorption of CH4 on bare TiO₂ and SrTiO₃, changing the form and face"], "definition": "The energy of the slab with one adsorbate, less those of the relaxed clean slab and the free adsorbate, so that a negative one means binding. It has no zero-point, thermal or spin–orbit term.", "method": "Plane-wave PAW DFT, with a dipole correction and Gaussian smearing of 0.01 eV, extrapolated to none. r²SCAN+rVV10 relaxed the slabs at a cutoff of 570 eV with a shifted 2×2 mesh. rev-vdW-DF2, RPBE-D3, HSE06-D3 and ωB97M-V are self-consistent single points on those structures, at 510 eV (570 for ωB97M-V). D3 is the dftd3 library's, with zero damping for RPBE and Becke–Johnson damping for HSE06. The free adsorbate is in a box, at Γ. The DFT code's cutoffs are the middle of a smooth edge, and its single points have its search for lower electronic states. The slab's runs have no spin, and that with the adsorbate was tested for a magnetic state.", "slab": "The slab was cut from the bulk crystal, with 5 planes, of which the lowest 2 are held. Its back is bare and relaxed. Its cell has 24 Sr, 56 O and 16 Ti, and one adsorbate on one side, which is 0.83 per nm².", "search": "The learned potential PET-MAD with D3 proposed poses from 80 starts and 48 further moves. DFT took a few steps in 10 trials, and went on to relax 4. The search was for the whole molecule, and didn't look for its reactions, whose products may lie much lower. Starts were put in contact, so a barrier may lie between the gas and a structure here.", "known_errors": "Against 25 measured energies of small molecules on bare MgO, TiO₂ and ZnO, r²SCAN+rVV10 passed our check. It missed them by 0.12 eV on average (20% of their mean), always binding too strongly, and changes between like cases by 0.08 eV (23%). The other methods' errors in the energies were 9% in rev-vdW-DF2, 17% in RPBE-D3, 24% in HSE06-D3 and 19% in ωB97M-V. In 76 adsorptions of molecules on silicon and, less often, its oxide and nitride, mostly weak ones, the mean differences from our values corrected to CCSD(T) were 8% (0.05 eV) for r²SCAN+rVV10, 10% for rev-vdW-DF2, 12% for ωB97M-V, 15% for RPBE-D3 and 17% for HSE06-D3. In 70 random cases, two searches that were at least as thorough as this one differed by over 0.05 eV in five (by up to 1.2 eV, or about 50%), and in a sixth only one of them found a minimum with the molecule whole. So a lower structure is missed in a few per cent or more. In 25 cases, 1.3 to 2 times the area moved the energy by 0.02 eV on average (1%), and 0.19 at most. In 27 cases on nine crystalline faces, a slab half as thick again moved it by 0.01 eV on average (1%) and 0.08 at most, but on rutile TiO₂(110) the thickness moved it by up to 0.3 eV (12%).", "notes": ["This slab is the plain cut of the crystal's low-temperature form, and leaves out any reconstruction of the real face."], "adsorption_energy_eV": {"r²SCAN+rVV10": -0.24, "rev-vdW-DF2": -0.19, "RPBE-D3": -0.24, "HSE06-D3": -0.29, "ωB97M-V": -0.24}, "agreement": "The 5 functionals agree on the sign. They span 0.10 eV, or 42% of r²SCAN+rVV10's value.", "in_r²SCAN+rVV10": {"geometry": {"about": "A bond here is a distance within 0.4 Å of the sum of two covalent radii, or 0.3 Å with H.", "binding": "Its C is bonded to 1 Sr of the surface.", "bonds_to_the_surface": {"adsorbate C (which had bonds to 4 H) to surface Sr (which had bonds to 8 O)": {"ang": [3.1], "bond_index_ICOBI": [0.03]}}, "height_of_its_lowest_C_over_the_outermost_O_and_Sr_ang": 2.85, "its_most_changed_bonds_free_and_adsorbed_ang": {"C–H": [[1.087, 1.094], [1.088, 1.094], [1.088, 1.092], [1.087, 1.088]]}, "largest_move_in_the_slab_but_for_H_ang": {"O": 0.03}, "shortest_distance_to_its_periodic_images_ang": 9.37}, "parts_of_the_energy_eV": {"straining_the_slab": 0.0, "straining_the_adsorbate": 0.0, "joining_the_two_in_those_shapes": -0.24}, "rVV10's_term_within_the_whole_eV": -0.11, "bader_charges_e": {"net_on_the_adsorbate's_atoms": -0.02, "at_its_closest_bonds_before_and_after": {"adsorbate C (which had bonds to 4 H)": [0.02, -0.07], "surface Sr (which had bonds to 8 O)": [1.61, 1.61]}}, "dipole_of_the_free_adsorbate_debye": 0.0, "shift_of_the_vacuum_level_on_adsorption_eV": -0.03, "vibrations": {"about": "Harmonic and unscaled. The slab is fixed. Modes against the surface are rough, and those under 100 cm⁻¹ aren't listed.", "free_per_cm": [3151, 3149, 3149, 3031, 1561, 1561, 1326, 1325, 1325], "adsorbed_per_cm": [3135, 3098, 3077, 2971, 1576, 1574, 1360, 1340, 1311, 226, 204, 164, 122], "change_of_zero_point_energy_on_adsorption_eV": 0.04}, "other_relaxed_structures": [{"binding": "Its C is near enough to the surface's Sr for a long or partial bond.", "closest_bonds": ["adsorbate C (which had bonds to 4 H) to surface Sr (which had bonds to 8 O), 3.19 Å"], "energy_from_the_same_zero_eV": -0.23}], "structure": {"about": "In Å, from the slab's nearest atom, with z along the outward normal.", "cell_ang": [[11.005, 0.0, 0.0], [0.0, 11.005, 0.0], [0.0, 0.0, 25.0]], "adsorbate": ["C 2.09 -0.67 2.76", "H 1.80 -0.95 3.77", "H 2.48 -1.55 2.24", "H 2.86 0.10 2.82", "H 1.21 -0.30 2.22"], "nearest_atoms_of_the_slab": ["O 0.00 0.00 0.00", "O 2.79 -2.78 0.00", "Sr 2.79 0.00 -0.19", "Sr 0.02 -2.77 -0.19", "O 2.79 2.74 0.00", "O 5.53 -0.01 0.00", "Sr 0.02 2.74 -0.20", "Sr 5.53 -2.76 -0.20", "Ti 0.03 -0.01 -1.92", "O 1.35 -1.44 -1.94"]}}, "orbital_levels_from_the_vacuum_eV": {"about": "A thin slab's edges differ from a thick crystal's, and may be those of either face. An empty level within 1.2 eV of the vacuum is left out.", "r²SCAN+rVV10": {"clean_slab_over_the_whole_zone": {"highest_filled": -4.12, "lowest_empty": -1.72}, "free_adsorbate": {"highest_filled": -9.78}, "clean_slab_on_the_mesh": {"highest_filled": -4.13, "lowest_empty": -1.39}, "with_the_adsorbate_on_the_mesh": {"highest_filled": -4.1, "lowest_empty": -1.37, "shares_of_those_on_the_adsorbate": [0.0, 0.0]}}, "HSE06": {"clean_slab_over_the_whole_zone": {"highest_filled": -4.76, "lowest_empty": -1.23}, "free_adsorbate": {"highest_filled": -10.58}, "with_the_adsorbate_on_the_mesh": {"highest_filled": -4.75, "shares_of_those_on_the_adsorbate": [0.0]}}}, "runs_below": "They are those on the slab with its adsorbate, and any that ran out of memory. The references' had like inputs, and are left out with their warnings. The first steps were stopped after six on purpose, which the DFT code can call a failure.", "run_times": ["search for poses with the learned potential PET-MAD-S 1.6.0 and D3 (101 atoms): 977 s on 16 vCPUs (AMD EPYC).", "r²SCAN+rVV10 first steps from several poses in the DFT code, 3 runs (101 atoms): 843 to 1,250 s each on 8 vCPUs (Intel Xeon).", "r²SCAN+rVV10 relaxation, 4 runs (101 atoms): 96 to 714 s each on 8 vCPUs (Intel Xeon).", "r²SCAN+rVV10 forces at displaced structures, for vibrations, in the DFT code (101 atoms): 1,632 s on 8 vCPUs (AMD EPYC).", "r²SCAN+rVV10 single point, 2 runs (101 atoms): 188 to 403 s each on 16 vCPUs (AMD EPYC).", "rev-vdW-DF2 and RPBE single points (101 atoms): 109 s on 8 vCPUs (Intel Xeon).", "run in the DFT code that needed more memory, 2 runs: 743 to 996 s each on 8 vCPUs (AMD EPYC, Intel Xeon).", "HSE06 single point (101 atoms): 564 s on 16 vCPUs (AMD EPYC).", "ωB97M-V single point (101 atoms): 3,745 s on 16 vCPUs (AMD EPYC)."]}